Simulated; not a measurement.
{"formula": "Y6AgZn3", "space_group": "P2_1/m", "property": "orbital make-up of the electronic states", "method": {"name": "r²SCAN, with Löwdin's projections of the states", "program": "our DFT code", "known_error": "In our tests on 61 crystals, our DFT code and VASP agreed within 0.05 eV on a centre and 1 point on a share nine times in ten, but another choice of orbitals often changes a share by 10 to 60% of itself, and typically moves a centre by 0.1 eV, or by 0.3 for an early metal's d and 0.7 for a metal's p."}, "notes": ["Our DFT code projects the states on free atoms' orbitals, made orthogonal by Löwdin's method, and our own script averages over energy, so counts and shares are approximate.", "A shell's centre is the mean energy of the middle 80% of its filled states, over all its element's atoms, and its marks are the means around their 10% and 90% points. Its count includes its share of the bonds, so a formally empty shell has one too.", "In our tests against measurement (in arXiv:1505.05245 and arXiv:2007.11150), r²SCAN put the d states of Zn and Cd 1.6 to 3.2 eV too high.", "Energies are from the Fermi level, and states are counted down to −12 eV, or −17 for Y 4d and Zn 3d. A shell may have gaps between its marks, so its centre is a mean and needn't be a level. Weight in a distant band can pull a mark far out, and the centre too.", "Densities of states are of both spins, and are converged to about 5%, except beside narrow peaks and in dips. Those at the Fermi level are averaged over about 0.1 eV, so beside a steep edge they take in its tail.", "The rest of the states lies in shells that aren't named, such as most elements' outer s, or in no orbital, as between the atoms. Most metals' empty p shells aren't projected on, so their neighbours' counts and shares take in part of that weight.", "The d shell of Y is wide enough to take in part of the neighbours' states, so its weight in the filled states and at the Fermi level can be too high."], "structure": {"cell": {"a": 9.3, "b": 4.906, "c": 11.581, "beta": 107.73}, "sites": [["Y", "2e", -0.0009, 0.25, 0.3866], ["Y", "2e", 0.2205, 0.25, 0.0134], ["Y", "2e", 0.3548, 0.25, 0.6196], ["Y", "2e", 0.3835, 0.25, 0.3495], ["Y", "2e", 0.6267, 0.25, 0.1468], ["Y", "2e", 0.8564, 0.25, 0.8023], ["Ag", "2e", 0.5749, 0.25, 0.865], ["Zn", "2e", 0.1487, 0.25, 0.7534], ["Zn", "2e", 0.7325, 0.25, 0.5284], ["Zn", "2e", 0.953, 0.25, 0.117]], "relaxed_in": "r²SCAN", "starting_structure": "a calculated one from the Alexandria database"}, "values": {"filled_shells": {"Y 4d": {"electrons_per_atom": 2.3, "centre_eV": -1.39, "lower_mark_eV": -4.3, "upper_mark_eV": -0.2}, "Ag 4d": {"electrons_per_atom": 9.7, "centre_eV": -5.26, "lower_mark_eV": -5.4, "upper_mark_eV": -5.1}, "Zn 3d": {"electrons_per_atom": 9.9, "centre_eV": -7.16, "lower_mark_eV": -7.4, "upper_mark_eV": -6.9}}, "states_at_the_fermi_level_per_eV_per_atom": 0.78, "mean_states_per_eV_per_atom_in_ranges_from_the_fermi_level": {"−1.5 to 0 eV": 0.8, "−0.3 to 0 eV": 0.86, "0 to 0.3 eV": 0.56, "0 to 1.5 eV": 0.95}, "shares_at_the_fermi_level_percent": {"Y 4d": 77, "Zn 3d": 1, "Ag 4d": 1, "the rest": 22}, "states_at_the_fermi_level_per_eV_per_atom_of_its_element": {"Y 4d": 1.0, "Ag 4d": 0.043, "Zn 3d": 0.016}}, "ground_state": {"method": "r²SCAN", "program": "our DFT code", "energy_above_hull_meV_per_atom": 65, "magnetic_order": "none"}, "notes_on_the_results": {"notes": ["Within 1.5 eV of the Fermi level the density of states, per eV and atom and averaged over about 0.1 eV, is highest (1.17) at +0.75 eV. Within 1.5 eV of the Fermi level it is lowest (0.44) at +0.15 eV."]}, "run_times": {"this_property": ["Our DFT code, r²SCAN single point with density of states (20 atoms, 112 k-points, 672-point k-mesh for the density of states): 2.2 min on 16 vCPUs (Intel Xeon)."]}}